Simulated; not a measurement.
{"formula": "Pd6GaAl", "space_group": "P4/mmm", "property": "orbital make-up of the electronic states", "method": {"name": "r²SCAN, with Löwdin's projections of the states", "program": "our DFT code", "known_error": "In our tests on 61 crystals, our DFT code and VASP agreed within 0.05 eV on a centre and 1 point on a share nine times in ten, but another choice of orbitals often changes a share by 10 to 60% of itself, and typically moves a centre by 0.1 eV, or by 0.3 for an early metal's d and 0.7 for a metal's p."}, "notes": ["Our DFT code projects the states on free atoms' orbitals, made orthogonal by Löwdin's method, and our own script averages over energy, so counts and shares are approximate.", "A shell's centre is the mean energy of the middle 80% of its filled states, over all its element's atoms, and its marks are the means around their 10% and 90% points. Its count includes its share of the bonds, so a formally empty shell has one too.", "Energies are from the Fermi level, and states are counted down to −12 eV, or −17 for Ga 4s, Ga 4p and Al 3p. A shell may have gaps between its marks, so its centre is a mean and needn't be a level. Weight in a distant band can pull a mark far out, and the centre too.", "Densities of states are of both spins, and are converged to about 5%, except beside narrow peaks and in dips. Those at the Fermi level are averaged over about 0.1 eV, so beside a steep edge they take in its tail.", "The rest of the states lies in shells that aren't named, such as most elements' outer s, or in no orbital, as between the atoms. Most metals' empty p shells aren't projected on, so their neighbours' counts and shares take in part of that weight."], "caution": "The crystal's structure or ground state is in some doubt; see the notes after the results.", "values": {"filled_shells": {"Pd 4d": {"electrons_per_atom": 9.3, "centre_eV": -2.78, "lower_mark_eV": -4.8, "upper_mark_eV": -0.8}, "Ga 4s": {"electrons_per_atom": 1.2, "centre_eV": -6.32, "lower_mark_eV": -8.4, "upper_mark_eV": -0.5}, "Ga 4p": {"electrons_per_atom": 1.9, "centre_eV": -3.84, "lower_mark_eV": -5.8, "upper_mark_eV": -1.3}, "Al 3p": {"electrons_per_atom": 1.9, "centre_eV": -3.9, "lower_mark_eV": -5.9, "upper_mark_eV": -1.3}}, "states_at_the_fermi_level_per_eV_per_atom": 0.77, "mean_states_per_eV_per_atom_in_ranges_from_the_fermi_level": {"−1.5 to 0 eV": 1.18, "−0.3 to 0 eV": 1.02, "0 to 0.3 eV": 0.56, "0 to 1.5 eV": 0.24}, "shares_at_the_fermi_level_percent": {"Pd 4d": 78, "Ga 4s": 4, "Ga 4p": 2, "Al 3p": 2, "the rest": 13}, "states_at_the_fermi_level_per_eV_per_atom_of_its_element": {"Pd 4d": 0.81, "Ga 4s": 0.23, "Ga 4p": 0.14, "Al 3p": 0.14}}, "structure": {"cell": {"a": 3.88, "c": 7.75}, "sites": [["Pd", "1a", 0, 0, 0], ["Pd", "1b", 0, 0, 0.5], ["Pd", "4i", 0, 0.5, 0.2519], ["Ga", "1c", 0.5, 0.5, 0], ["Al", "1d", 0.5, 0.5, 0.5]], "relaxed_in": "r²SCAN", "starting_structure": "a guess, made by putting other elements into another crystal's structure, and relaxing or resizing it with learned potentials"}, "ground_state": {"method": "r²SCAN", "program": "our DFT code", "energy_above_hull_meV_per_atom": 55, "magnetic_order": "none"}, "notes_on_the_results": {"notes": ["Within 1.5 eV of the Fermi level the density of states, per eV and atom and averaged over about 0.1 eV, is highest (2.04) at the lower end of that range. Within 1.5 eV of the Fermi level it is lowest (0.12) at +1.15 eV.", "The remaining notes are on the crystal's structure and ground state.", "Another structure of this formula, one from Alexandria in space group Cmmm, lies 40 meV per atom below the crystal."]}, "run_times": {"this_property": ["Our DFT code, r²SCAN single point with density of states (8 atoms, 405 k-points, 2,601-point k-mesh for the density of states): 9 s on 16 vCPUs (AMD EPYC)."]}}